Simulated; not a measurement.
{"material": "amorphous Si₅₈Al₃₃Ca₉ oxide", "nominal_atomic_percent": {"Al": 12.02, "Ca": 3.28, "O": 63.57, "Si": 21.13}, "how_its_cells_were_made": "The learned potential PET-MAD-S 1.6 cooled 6 melts of about 99 atoms (starting temperature 3800 to 4400 K) at 85 to 96 K/ps, with its pressure corrected to DFT's, to 45% of their starting temperature, and then to 300 K in a few ps. VASP, in r²SCAN+rVV10 without spin, then relaxed each glass's atoms and volume at 0 K. Springs kept the hot anions from pairing. So fast a quench leaves more disorder than a real glass has, and the composition may really crystallise or unmix.", "cell": "Number 3 of 6. One cell's values scatter about the glass's.", "atoms_in_the_cell": {"Al": 12, "Ca": 4, "O": 64, "Si": 21}, "structure": {"method": "A learned potential's quench, last relaxed in r²SCAN+rVV10 by our DFT code.", "cubic_cell_side_angstrom": 11.267, "positions_angstrom": {"Al": [[8.85, 2.34, 2.63], [7.98, 9.17, 2.26], [3.53, 8.54, 3.83], [5.52, 2.02, 6.95], [2.18, 2.89, 9.85], [1.36, 6.83, 2.27], [6.25, 5.8, 5.92], [5.62, 2.49, 4.34], [3.47, 4.32, 5.99], [4.57, 10.99, 10.58], [2.22, 6.51, 7.89], [1.04, 7.4, 5.21]], "Ca": [[0.08, 3.86, 1.17], [3.64, 9.11, 7.19], [6.71, 8.84, 5.18], [3.26, 0.37, 4.93]], "O": [[11.05, 6.14, 2.45], [2.4, 9.94, 3.67], [6.12, 3.63, 3.2], [2.07, 8.24, 11.07], [7.08, 10.24, 3.38], [2.12, 7.57, 6.53], [3.11, 4.19, 10.55], [7.05, 9.41, 8.08], [0.03, 10.94, 3.2], [9.01, 3.49, 1.21], [5.2, 0.94, 3.62], [6.62, 7.21, 6.96], [2.23, 7.23, 3.77], [0.71, 3.48, 9.11], [6.34, 2.7, 8.28], [3.55, 10.63, 9.17], [2.51, 4.71, 7.47], [4.31, 8.39, 2.3], [6.77, 1.95, 5.63], [6.54, 3.75, 0.46], [5.45, 10.73, 1.46], [10.58, 1.93, 2.33], [4.41, 4.68, 1.62], [8.77, 2.75, 7.19], [6.77, 8.52, 1.17], [8.63, 10.0, 10.02], [11.13, 4.03, 3.79], [6.93, 5.8, 2.0], [1.95, 1.35, 2.4], [4.7, 0.52, 7.14], [8.78, 7.22, 8.61], [2.26, 4.04, 4.8], [0.18, 8.78, 4.61], [9.1, 7.66, 11.21], [4.1, 6.56, 11.2], [6.19, 11.09, 10.04], [8.39, 7.86, 3.28], [1.41, 2.16, 0.03], [7.31, 4.45, 5.89], [4.51, 9.12, 5.13], [11.03, 9.34, 10.78], [6.53, 6.66, 4.43], [4.5, 9.11, 11.03], [0.25, 3.69, 6.49], [4.43, 2.8, 5.7], [3.32, 7.53, 8.9], [0.58, 5.96, 8.23], [1.64, 10.78, 0.62], [9.24, 9.88, 1.34], [8.87, 5.4, 3.75], [8.0, 0.62, 8.35], [7.48, 1.29, 2.25], [6.74, 7.26, 9.77], [1.99, 5.6, 1.21], [0.85, 8.66, 1.96], [11.08, 6.19, 5.16], [8.83, 2.7, 4.37], [0.83, 1.8, 4.63], [3.72, 0.96, 0.23], [8.46, 5.23, 10.55], [4.58, 5.58, 6.08], [8.36, 2.73, 9.96], [2.35, 11.05, 6.89], [2.98, 1.92, 8.64]], "Si": [[2.24, 1.01, 0.8], [10.47, 5.54, 3.84], [0.83, 9.59, 3.44], [5.31, 9.08, 1.27], [3.4, 5.19, 0.47], [7.68, 6.41, 3.32], [3.52, 7.85, 10.47], [3.27, 0.47, 8.0], [0.84, 4.41, 7.84], [6.33, 0.24, 2.65], [1.06, 9.32, 0.42], [0.8, 3.42, 4.99], [7.27, 7.79, 8.29], [8.3, 6.76, 10.14], [8.07, 3.77, 11.18], [8.06, 3.04, 5.74], [7.43, 10.63, 9.17], [7.88, 2.25, 8.48], [9.46, 9.25, 11.16], [6.0, 4.47, 1.83], [0.48, 1.21, 3.14]]}}, "density": {"method": "The volume that VASP's r²SCAN+rVV10 gave after the learned potential's quench.", "known_error": "It was 4% from the measured density (root mean square) in 45 oxide glasses and dense films.", "g_per_cm3": 2.44}, "thermal_conductivity": {"method": "Calculated by the harmonic theory of Allen and Feldman, in r²SCAN+rVV10 without spin, by our plane-wave PAW DFT code. That relaxed the cell's atoms again at its volume, to 0.003 eV/Å, and found its force constants by perturbation theory, at 500 eV and Γ. They were interpolated to 4×4×4 wavevectors, with the long-ranged forces of the Born charges. A mode's diffusivity sums its couplings to the others by the heat flux, and we gave that sum's delta function a Gaussian's standard deviation of 1.4 meV, which is four spacings of the lower half of the modes. The modes have Bose–Einstein statistics, and the structure is frozen at every temperature. Anharmonicity, the long free paths of sound waves, any electrons' heat and a film's interfaces are left out.", "known_error": "It usually reads low, and it failed its check on films. For about 55 bulk oxide glasses at room temperature, it gave a median 0.8 of the measured value, and 0.65 to 1.1 for eight in ten. About a quarter of those were measured as diffusivities, which we multiplied by our own heat capacities. For 19 oxide and nitride films the median was 0.8 too, but that range was 0.5 to 1.6, and it predicted the changes between one laboratory's films no better than assuming none. In–Zn and In–Ga–Zn oxides read 0.45 to 0.75, and no oxide of Hf or Zr could be checked. Other temperatures are nearly unchecked, and the cold values can be much lower still, as Si₃N₄'s was at 100 K.", "at_300_k_w_per_m_k": 0.893, "along_x_y_and_z_at_300_k_w_per_m_k": [0.717, 0.973, 0.989], "by_temperature_w_per_m_k": {"100 K": 0.449, "150 K": 0.624, "200 K": 0.745, "250 K": 0.83, "300 K": 0.893, "400 K": 0.978, "500 K": 1.03, "600 K": 1.06}}, "dielectric_response": {"method": "Perturbation theory in r²SCAN+rVV10 by our DFT code, on a shifted 2×2×2 mesh, with the ions' part from the harmonic modes at Γ. One soft mode can dominate that part in a cell.", "known_error": "These weren't themselves checked against measurements. In 356 oxide cells both constants were a median 2% above those of a method in VASP, whose static constant erred by about 25% against measured oxides. That one was 1.6 to 1.8 times too high for five of nine films with much La or Zr, and only 0.4 to 0.6 of the four highest measured constants, those of Nb₂O₅, SrTa₂O₆, LaLuO₃ and a bismuth borate.", "electronic_dielectric_constant": 2.33, "static_dielectric_constant": 6.37, "mean_born_charges_e": {"Al": 2.6, "Ca": 2.3, "O": -1.64, "Si": 3.09}}, "run_times": ["r²SCAN+rVV10 relaxation, perturbation theory with a field and Allen–Feldman sums in our DFT code (101 atoms): 396 s on 16 vCPUs (AMD EPYC)."]}